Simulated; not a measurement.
{"formula": "Rb3ScAs2", "space_group": "Ibam", "property": "spin–orbit splittings at the band edges", "method": {"name": "r²SCAN with spin–orbit coupling", "program": "dft", "known_error": "In our tests on 11 semiconductors with no atom heavier than tellurium, r²SCAN's split-off energies were typically 5% under the measured ones (in Carrier and Wei, arXiv:cond-mat/0403409), while its gaps are usually too narrow, and its spin splittings have had only one test against measurement (Sakano et al., arXiv:1205.3005)."}, "notes": ["The bands, and so the gap, were made self-consistent with spin–orbit coupling, with no atom moved.", "The crystal has an inversion, which with time reversal keeps every level twofold, so no band's spins are split."], "caution": "The crystal's structure or ground state is in some doubt; see the notes after the results.", "structure": {"cell": {"a": 8.175, "b": 15.243, "c": 6.983}, "sites": [["Rb", "4a", 0, 0, 0.25], ["Rb", "8j", 0.2161, 0.3145, 0], ["Sc", "4b", 0.5, 0, 0.25], ["As", "8j", 0.1802, 0.5924, 0]], "relaxed_in": "r²SCAN+rVV10", "starting_structure": "a guess, made by putting other elements into another crystal's structure, and relaxing or resizing it with learned potentials"}, "values": {"r²SCAN_gap_without_the_coupling_eV": 1.05, "r²SCAN_gap_with_the_coupling_eV": 1.04, "valence_top_at": "Γ", "conduction_bottom_at": "Γ", "valence_spin_splitting_meV": 0, "valence_spin_splitting_coefficient_α_eV_Å": 0, "conduction_spin_splitting_meV": 0, "conduction_spin_splitting_coefficient_α_eV_Å": 0}, "ground_state": {"method": "r²SCAN+rVV10", "program": "dft", "energy_above_hull_meV_per_atom": 0, "magnetic_order": "none"}, "notes_on_the_results": {"notes": ["Without the coupling, neither edge is a threefold level that lies clear of the other bands, so no split-off energy is given.", "The remaining notes are on the crystal's structure and ground state.", "At its size, the gap in r²SCAN+rVV10 is typically 20 to 40% too narrow, by our tests, and can be under half the real one."]}, "run_times": {"this_property": ["r²SCAN single point, 2 runs (12 atoms): 10 s (24 k-points) and 12 s (96 k-points) on 4 vCPUs.", "r²SCAN single point with band energies (12 atoms, 24 k-points, bands at 58 k-points): 10 s on 16 vCPUs (AMD EPYC).", "r²SCAN single point with band energies (12 atoms, 24 k-points, bands at 16 k-points): 11 s on 4 vCPUs (AMD EPYC).", "r²SCAN+SOC single point with band energies (12 atoms, 24 k-points, with a search for the band edges over many further k-points): 55 s on 16 vCPUs (Intel Xeon).", "Together these used 20 vCPU-minutes."]}}